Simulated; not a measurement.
{"material": "amorphous Si₀.₉Ba₀.₁O₁.₉ on GaN", "family": "amorphous insulators on GaN and silicon carbide", "design": {"channel": "GaN", "host": "Si", "guest": "Ba", "share": 0.1, "nitrogen": 0}, "what": "one periodic stack of amorphous Si₀.₉Ba₀.₁O₁.₉ and GaN(0001), with two interfaces", "formula": "Ba4Ga120H18N120O87Si37", "method": "Quenched from the melt with the learned potential PET-MAD, and partly relaxed in r²SCAN with the channel's inner planes held. The barriers use this stack's line-up, HSE06 edges for the channel, and dielectric-dependent PBE0 edges for the vibrating glass. The channel is two mirrored halves, whose backs are capped with hydrogen and face each other across a gap.", "check_against_measurements": {"summary": "Barriers for holes were compared with 18 photoemission values from three groups, mostly of simple oxides on GaN. A change of insulator within one group's values was 0.63 eV off, against 1.03 eV for predicting no change, but among the metal oxides alone it was hardly better than predicting no change. Barriers for electrons failed the same check (1.6 eV off, no better than no change), and oxynitrides, the interface's own dipole and the other properties are unchecked.", "properties": {"barrier for holes": {"bar": "missed, with an error in a change of 0.63 eV, where 0.5 was allowed and predicting no change gives 1.03", "least_change_taken_as_resolved": "0.65 eV"}}, "failed": {"barrier for electrons": "an error in a change of 1.63 eV, against a bar of 0.50 and 1.60 for predicting no change"}}, "known_limit": "Against 12 measured cases on GaN and SiC, ten of this method's conduction edges were within about 0.8 eV, as often high as low. MgO's was about 3 eV too low, and that of an oxide of Al and Ti 1.5 eV too high. So a change in the barrier for electrons between insulators was no better than predicting none.", "caveats": ["By our own rule, a cell is partly crystallised if its cations' strongest Bragg peak is over half a perfect crystal's. Glassy ones have 0.15 to 0.4 of it, and some lie between.", "The hybrid's gaps of these glasses can miss those of real films by about 2 eV either way. Silica's is 9.9 eV against a measured 8.9 (Afanas'ev and Stesmans, 2000), and MgO's barriers on GaN are 2.3 eV for holes and 0.1 for electrons, against a measured 1.2 and 2.8 (Supardan and colleagues, 2019)."], "against_photoemission": "This very pair wasn't compared. In the check's SiO₂ on GaN, the barrier for holes is within 0.1 eV of the median of 2 series of measurements (whose values span 1.2 eV). This design may miss by another amount.", "quench_ps": 13.8, "partly_crystallised": false, "strongest_bragg_peak_of_the_cations": 0.27, "barriers_ev": {"electrons": 4.036, "holes": 1.088}, "r2scan_gap_at_one_k_point_ev": 1.488, "largest_force_left_ev_angstrom": 0.144, "structure_from_learned_potential": {"lattice_angstrom": [[9.567, 5.524, 0.0], [-9.567, 5.524, 0.0], [0.0, 0.0, 47.895]], "sites_fractional": [["Ga", 0.998, 0.4994, 0.5873], ["Ga", 0.1663, 0.8349, 0.5858], ["Ga", 0.0036, 0.0043, 0.5868], ["Ga", 0.1667, 0.3327, 0.5784], ["Ga", 0.3382, 0.6742, 0.5867], ["Ga", 0.3346, 0.1703, 0.586], ["Ga", 0.503, 0.5008, 0.5857], ["Ga", 0.6712, 0.8351, 0.5836], ["Ga", 0.5005, 0.0041, 0.5847], ["Ga", 0.6684, 0.3347, 0.586], ["Ga", 0.8355, 0.6663, 0.5852], ["Ga", 0.8309, 0.1656, 0.5864], ["N", 0.1667, 0.6653, 0.5735], ["N", 0.3312, 0.0024, 0.5722], ["N", 0.168, 0.1678, 0.5707], ["N", 0.3346, 0.5034, 0.5735], ["N", 0.504, 0.836, 0.572], ["N", 0.502, 0.3348, 0.5727], ["N", 0.668, 0.6674, 0.5711], ["N", 0.8372, 0.0036, 0.5728], ["N", 0.6669, 0.1674, 0.5716], ["N", 0.8361, 0.501, 0.5719], ["N", 0.9998, 0.8364, 0.5727], ["N", 0.9997, 0.3336, 0.5723], ["Ga", 0.1661, 0.6661, 0.5323], ["Ga", 0.3328, 0.0002, 0.5317], ["Ga", 0.1667, 0.1649, 0.5305], ["Ga", 0.3356, 0.5025, 0.5313], ["Ga", 0.5007, 0.834, 0.5314], ["Ga", 0.5007, 0.3333, 0.5319], ["Ga", 0.6674, 0.6668, 0.5312], ["Ga", 0.8345, 0.0011, 0.5318], ["Ga", 0.6666, 0.1668, 0.5315], ["Ga", 0.8336, 0.5001, 0.5317], ["Ga", 0.9997, 0.8336, 0.532], ["Ga", 0.9979, 0.3334, 0.5311], ["N", 0.0, 0.5, 0.5182], ["N", 0.1667, 0.8333, 0.5182], ["N", 0.0, 0.0, 0.5182], ["N", 0.1667, 0.3333, 0.5182], ["N", 0.3333, 0.6667, 0.5182], ["N", 0.3333, 0.1667, 0.5182], ["N", 0.5, 0.5, 0.5182], ["N", 0.6667, 0.8333, 0.5182], ["N", 0.5, 0.0, 0.5182], ["N", 0.6667, 0.3333, 0.5182], ["N", 0.8333, 0.6667, 0.5182], ["N", 0.8333, 0.1667, 0.5182], ["Ga", 0.0, 0.5, 0.4774], ["Ga", 0.1667, 0.8333, 0.4774], ["Ga", 0.0, 0.0, 0.4774], ["Ga", 0.1667, 0.3333, 0.4774], ["Ga", 0.3333, 0.6667, 0.4774], ["Ga", 0.3333, 0.1667, 0.4774], ["Ga", 0.5, 0.5, 0.4774], ["Ga", 0.6667, 0.8333, 0.4774], ["Ga", 0.5, 0.0, 0.4774], ["Ga", 0.6667, 0.3333, 0.4774], ["Ga", 0.8333, 0.6667, 0.4774], ["Ga", 0.8333, 0.1667, 0.4774], ["N", 0.1667, 0.6667, 0.464], ["N", 0.3333, 1.0, 0.464], ["N", 0.1667, 0.1667, 0.464], ["N", 0.3333, 0.5, 0.464], ["N", 0.5, 0.8333, 0.464], ["N", 0.5, 0.3333, 0.464], ["N", 0.6667, 0.6667, 0.464], ["N", 0.8333, 1.0, 0.464], ["N", 0.6667, 0.1667, 0.464], ["N", 0.8333, 0.5, 0.464], ["N", 0.0, 0.8333, 0.464], ["N", 1.0, 0.3333, 0.464], ["Ga", 0.1667, 0.6667, 0.4231], ["Ga", 0.3333, 1.0, 0.4231], ["Ga", 0.1667, 0.1667, 0.4231], ["Ga", 0.3333, 0.5, 0.4231], ["Ga", 0.5, 0.8333, 0.4231], ["Ga", 0.5, 0.3333, 0.4231], ["Ga", 0.6667, 0.6667, 0.4231], ["Ga", 0.8333, 1.0, 0.4231], ["Ga", 0.6667, 0.1667, 0.4231], ["Ga", 0.8333, 0.5, 0.4231], ["Ga", 0.0, 0.8333, 0.4231], ["Ga", 1.0, 0.3333, 0.4231], ["N", 0.0, 0.5, 0.4098], ["N", 0.1667, 0.8333, 0.4098], ["N", 0.0, 0.0, 0.4098], ["N", 0.1667, 0.3333, 0.4098], ["N", 0.3333, 0.6667, 0.4098], ["N", 0.3333, 0.1667, 0.4098], ["N", 0.5, 0.5, 0.4098], ["N", 0.6667, 0.8333, 0.4098], ["N", 0.5, 0.0, 0.4098], ["N", 0.6667, 0.3333, 0.4098], ["N", 0.8333, 0.6667, 0.4098], ["N", 0.8333, 0.1667, 0.4098], ["Ga", 0.0, 0.5, 0.3689], ["Ga", 0.1667, 0.8333, 0.3689], ["Ga", 0.0, 0.0, 0.3689], ["Ga", 0.1667, 0.3333, 0.3689], ["Ga", 0.3333, 0.6667, 0.3689], ["Ga", 0.3333, 0.1667, 0.3689], ["Ga", 0.5, 0.5, 0.3689], ["Ga", 0.6667, 0.8333, 0.3689], ["Ga", 0.5, 0.0, 0.3689], ["Ga", 0.6667, 0.3333, 0.3689], ["Ga", 0.8333, 0.6667, 0.3689], ["Ga", 0.8333, 0.1667, 0.3689], ["N", 0.1667, 0.6667, 0.3555], ["N", 0.3333, 1.0, 0.3555], ["N", 0.1667, 0.1667, 0.3555], ["N", 0.3333, 0.5, 0.3555], ["N", 0.5, 0.8333, 0.3555], ["N", 0.5, 0.3333, 0.3555], ["N", 0.6667, 0.6667, 0.3555], ["N", 0.8333, 1.0, 0.3555], ["N", 0.6667, 0.1667, 0.3555], ["N", 0.8333, 0.5, 0.3555], ["N", 0.0, 0.8333, 0.3555], ["N", 1.0, 0.3333, 0.3555], ["H", 0.3333, 1.0, 0.3342], ["H", 0.1667, 0.1667, 0.3342], ["H", 0.3333, 0.5, 0.3342], ["H", 0.5, 0.8333, 0.3342], ["H", 0.6667, 0.6667, 0.3342], ["H", 0.6667, 0.1667, 0.3342], ["H", 0.8333, 0.5, 0.3342], ["H", 0.0, 0.8333, 0.3342], ["H", 1.0, 0.3333, 0.3342], ["Ga", 0.0104, 0.4986, 0.0025], ["Ga", 0.1667, 0.8321, 0.0015], ["Ga", 0.0048, 0.9928, 0.9967], ["Ga", 0.1669, 0.3295, 0.0003], ["Ga", 0.3353, 0.6649, 0.0021], ["Ga", 0.3348, 0.1659, 0.9997], ["Ga", 0.5007, 0.5021, 0.0], ["Ga", 0.6677, 0.8296, 0.9984], ["Ga", 0.498, 0.9947, 0.9998], ["Ga", 0.669, 0.3342, 0.0065], ["Ga", 0.827, 0.659, 0.0001], ["Ga", 0.8359, 0.1659, 0.9988], ["N", 0.1689, 0.6691, 0.0149], ["N", 0.3339, 0.9998, 0.0134], ["N", 0.1652, 0.1585, 0.0132], ["N", 0.3313, 0.4976, 0.0144], ["N", 0.5059, 0.8345, 0.0139], ["N", 0.5023, 0.3335, 0.014], ["N", 0.6656, 0.6652, 0.014], ["N", 0.8383, 0.9993, 0.0105], ["N", 0.6665, 0.1634, 0.0121], ["N", 0.8396, 0.4972, 0.0139], ["N", 0.9962, 0.8248, 0.0129], ["N", 0.9992, 0.3255, 0.0144], ["Ga", 0.1675, 0.6676, 0.0551], ["Ga", 0.3335, 0.0005, 0.0542], ["Ga", 0.1657, 0.1649, 0.0537], ["Ga", 0.3327, 0.4994, 0.0545], ["Ga", 0.5015, 0.8334, 0.0542], ["Ga", 0.4986, 0.3335, 0.0549], ["Ga", 0.666, 0.6667, 0.0542], ["Ga", 0.8346, 0.9996, 0.0528], ["Ga", 0.6668, 0.1645, 0.0545], ["Ga", 0.8356, 0.5015, 0.0551], ["Ga", 0.9994, 0.8328, 0.0539], ["Ga", 0.0002, 0.3315, 0.0546], ["N", 0.0, 0.5, 0.0676], ["N", 0.1667, 0.8333, 0.0676], ["N", 0.0, 0.0, 0.0676], ["N", 0.1667, 0.3333, 0.0676], ["N", 0.3333, 0.6667, 0.0676], ["N", 0.3333, 0.1667, 0.0676], ["N", 0.5, 0.5, 0.0676], ["N", 0.6667, 0.8333, 0.0676], ["N", 0.5, 0.0, 0.0676], ["N", 0.6667, 0.3333, 0.0676], ["N", 0.8333, 0.6667, 0.0676], ["N", 0.8333, 0.1667, 0.0676], ["Ga", 0.0, 0.5, 0.1085], ["Ga", 0.1667, 0.8333, 0.1085], ["Ga", 0.0, 0.0, 0.1085], ["Ga", 0.1667, 0.3333, 0.1085], ["Ga", 0.3333, 0.6667, 0.1085], ["Ga", 0.3333, 0.1667, 0.1085], ["Ga", 0.5, 0.5, 0.1085], ["Ga", 0.6667, 0.8333, 0.1085], ["Ga", 0.5, 0.0, 0.1085], ["Ga", 0.6667, 0.3333, 0.1085], ["Ga", 0.8333, 0.6667, 0.1085], ["Ga", 0.8333, 0.1667, 0.1085], ["N", 0.1667, 0.6667, 0.1218], ["N", 0.3333, 1.0, 0.1218], ["N", 0.1667, 0.1667, 0.1218], ["N", 0.3333, 0.5, 0.1218], ["N", 0.5, 0.8333, 0.1218], ["N", 0.5, 0.3333, 0.1218], ["N", 0.6667, 0.6667, 0.1218], ["N", 0.8333, 1.0, 0.1218], ["N", 0.6667, 0.1667, 0.1218], ["N", 0.8333, 0.5, 0.1218], ["N", 0.0, 0.8333, 0.1218], ["N", 1.0, 0.3333, 0.1218], ["Ga", 0.1667, 0.6667, 0.1627], ["Ga", 0.3333, 1.0, 0.1627], ["Ga", 0.1667, 0.1667, 0.1627], ["Ga", 0.3333, 0.5, 0.1627], ["Ga", 0.5, 0.8333, 0.1627], ["Ga", 0.5, 0.3333, 0.1627], ["Ga", 0.6667, 0.6667, 0.1627], ["Ga", 0.8333, 1.0, 0.1627], ["Ga", 0.6667, 0.1667, 0.1627], ["Ga", 0.8333, 0.5, 0.1627], ["Ga", 0.0, 0.8333, 0.1627], ["Ga", 1.0, 0.3333, 0.1627], ["N", 0.0, 0.5, 0.176], ["N", 0.1667, 0.8333, 0.176], ["N", 0.0, 0.0, 0.176], ["N", 0.1667, 0.3333, 0.176], ["N", 0.3333, 0.6667, 0.176], ["N", 0.3333, 0.1667, 0.176], ["N", 0.5, 0.5, 0.176], ["N", 0.6667, 0.8333, 0.176], ["N", 0.5, 0.0, 0.176], ["N", 0.6667, 0.3333, 0.176], ["N", 0.8333, 0.6667, 0.176], ["N", 0.8333, 0.1667, 0.176], ["Ga", 0.0, 0.5, 0.2169], ["Ga", 0.1667, 0.8333, 0.2169], ["Ga", 0.0, 0.0, 0.2169], ["Ga", 0.1667, 0.3333, 0.2169], ["Ga", 0.3333, 0.6667, 0.2169], ["Ga", 0.3333, 0.1667, 0.2169], ["Ga", 0.5, 0.5, 0.2169], ["Ga", 0.6667, 0.8333, 0.2169], ["Ga", 0.5, 0.0, 0.2169], ["Ga", 0.6667, 0.3333, 0.2169], ["Ga", 0.8333, 0.6667, 0.2169], ["Ga", 0.8333, 0.1667, 0.2169], ["N", 0.1667, 0.6667, 0.2303], ["N", 0.3333, 1.0, 0.2303], ["N", 0.1667, 0.1667, 0.2303], ["N", 0.3333, 0.5, 0.2303], ["N", 0.5, 0.8333, 0.2303], ["N", 0.5, 0.3333, 0.2303], ["N", 0.6667, 0.6667, 0.2303], ["N", 0.8333, 1.0, 0.2303], ["N", 0.6667, 0.1667, 0.2303], ["N", 0.8333, 0.5, 0.2303], ["N", 0.0, 0.8333, 0.2303], ["N", 1.0, 0.3333, 0.2303], ["H", 0.3333, 1.0, 0.2516], ["H", 0.1667, 0.1667, 0.2516], ["H", 0.3333, 0.5, 0.2516], ["H", 0.5, 0.8333, 0.2516], ["H", 0.6667, 0.6667, 0.2516], ["H", 0.6667, 0.1667, 0.2516], ["H", 0.8333, 0.5, 0.2516], ["H", 0.0, 0.8333, 0.2516], ["H", 1.0, 0.3333, 0.2516], ["Si", 0.8608, 0.6281, 0.7838], ["O", 0.8818, 0.5093, 0.767], ["O", 0.8681, 0.5871, 0.7149], ["Si", 0.8204, 0.1539, 0.9227], ["O", 0.7104, 0.6055, 0.7754], ["O", 0.7914, 0.9753, 0.7256], ["O", 0.5606, 0.6406, 0.736], ["O", 0.3085, 0.84, 0.6637], ["O", 0.0242, 0.8188, 0.861], ["Si", 0.6975, 0.8596, 0.6562], ["O", 0.8373, 0.2095, 0.9596], ["O", 0.3332, 0.2642, 0.7079], ["Si", 0.1835, 0.2386, 0.6981], ["Si", 0.5642, 0.9899, 0.7858], ["Si", 0.1537, 0.4602, 0.7357], ["Si", 0.4445, 0.6569, 0.7175], ["O", 0.1954, 0.8491, 0.9599], ["O", 0.6893, 0.3278, 0.6233], ["O", 0.8853, 0.6309, 0.8172], ["Ba", 0.474, 0.1441, 0.9146], ["Si", 0.8966, 0.9697, 0.7027], ["O", 0.8397, 0.4289, 0.9409], ["Si", 0.1778, 0.1215, 0.6419], ["O", 0.521, 0.0123, 0.8465], ["O", 0.3412, 0.3368, 0.9185], ["O", 0.5295, 0.5596, 0.8886], ["O", 0.5611, 0.4079, 0.7387], ["O", 0.4474, 0.8224, 0.7884], ["O", 0.1381, 0.812, 0.6229], ["O", 0.4679, 0.9755, 0.9615], ["O", 0.1163, 0.8053, 0.7258], ["O", 0.0871, 0.3788, 0.7642], ["O", 0.8237, 0.1806, 0.6242], ["Si", 0.6935, 0.6239, 0.8916], ["O", 0.1807, 0.7206, 0.7735], ["O", 0.3143, 0.1998, 0.6226], ["O", 0.2317, 0.5631, 0.8045], ["O", 0.5534, 0.8111, 0.9137], ["O", 0.2898, 0.9251, 0.8738], ["Si", 0.1718, 0.8542, 0.6548], ["O", 0.9706, 0.3031, 0.9184], ["O", 0.7611, 0.6472, 0.8613], ["O", 0.1882, 0.0055, 0.6619], ["O", 0.3524, 0.1984, 0.9617], ["O", 0.8343, 0.9777, 0.6722], ["O", 0.5664, 0.8813, 0.6586], ["O", 0.3933, 0.585, 0.6882], ["Si", 0.3831, 0.105, 0.7673], ["O", 0.806, 0.6448, 0.623], ["Si", 0.3669, 0.4541, 0.895], ["Si", 0.3308, 0.3308, 0.9521], ["O", 0.7003, 0.0496, 0.8042], ["Si", 0.1575, 0.9474, 0.8754], ["O", 0.3889, 0.7566, 0.8687], ["O", 0.9737, 0.7067, 0.9307], ["O", 0.723, 0.5181, 0.9102], ["O", 0.2965, 0.3629, 0.8674], ["O", 0.5236, 0.533, 0.6232], ["Si", 0.9835, 0.7419, 0.7046], ["O", 0.3583, 0.7049, 0.6248], ["O", 0.063, 0.4833, 0.9668], ["O", 0.7601, 0.7642, 0.9108], ["Si", 0.3483, 0.2531, 0.857], ["Si", 0.8198, 0.3178, 0.6353], ["O", 0.6774, 0.7069, 0.6656], ["O", 0.4851, 0.0844, 0.7883], ["Si", 0.127, 0.8173, 0.7594], ["O", 0.3073, 0.5928, 0.7388], ["O", 0.5776, 0.2808, 0.6927], ["Si", 0.7074, 0.2509, 0.6959], ["Si", 0.8945, 0.4812, 0.7339], ["Ba", 0.7228, 0.2399, 0.8409], ["Si", 0.8253, 0.5668, 0.937], ["O", 0.4472, 0.4831, 0.7815], ["O", 0.3326, 0.6977, 0.9655], ["O", 0.1947, 0.3083, 0.8026], ["O", 0.6775, 0.8175, 0.9612], ["O", 0.5142, 0.8256, 0.715], ["O", 0.0533, 0.0936, 0.7093], ["Si", 0.4777, 0.2749, 0.7182], ["Si", 0.3762, 0.8805, 0.8523], ["O", 0.0355, 0.0474, 0.6238], ["O", 0.7641, 0.5913, 0.9654], ["O", 0.1749, 0.2371, 0.6641], ["O", 0.4424, 0.1351, 0.7357], ["O", 0.0198, 0.9423, 0.9602], ["O", 0.2041, 0.0978, 0.861], ["Si", 0.6991, 0.847, 0.9284], ["O", 0.1507, 0.3562, 0.7108], ["O", 0.8156, 0.3168, 0.6697], ["O", 0.2706, 0.8014, 0.8259], ["O", 0.2284, 0.9736, 0.7685], ["Si", 0.8873, 0.7489, 0.84], ["O", 0.3212, 0.8032, 0.9182], ["Si", 0.673, 0.6498, 0.634], ["O", 0.9704, 0.4547, 0.6251], ["Si", 0.3353, 0.8279, 0.9513], ["O", 0.1813, 0.3046, 0.9632], ["O", 0.9035, 0.829, 0.7051], ["O", 0.8724, 0.8642, 0.8239], ["Si", 0.3967, 0.7286, 0.9011], ["O", 0.4795, 0.264, 0.8726], ["O", 0.8208, 0.0105, 0.9242], ["Si", 0.2855, 0.726, 0.7982], ["Si", 0.4287, 0.8555, 0.6415], ["O", 0.4608, 0.4745, 0.9635], ["O", 0.6568, 0.0878, 0.6999], ["O", 0.049, 0.5124, 0.7239], ["Si", 0.0753, 0.8687, 0.939], ["O", 0.7016, 0.1549, 0.9055], ["O", 0.9744, 0.7792, 0.771], ["O", 0.9723, 0.3224, 0.8149], ["O", 0.7863, 0.3234, 0.7251], ["Ba", 0.1756, 0.5261, 0.6642], ["Si", 0.3494, 0.3344, 0.7966], ["Si", 0.9486, 0.3749, 0.9463], ["O", 0.6169, 0.0168, 0.7535], ["Ba", 0.9193, 0.0505, 0.7922], ["O", 0.0462, 0.7367, 0.6743], ["Si", 0.568, 0.5338, 0.7575], ["Si", 0.1145, 0.4002, 0.7987], ["O", 0.7041, 0.8188, 0.6224], ["Si", 0.6416, 0.9751, 0.7234], ["O", 0.3484, 0.2258, 0.7744], ["O", 0.1409, 0.955, 0.9103], ["O", 0.3141, 0.5598, 0.9059], ["O", 0.4722, 0.9874, 0.6219], ["O", 0.4021, 0.2999, 0.825]]}, "structure_after_r2scan": {"lattice_angstrom": [[9.567, 5.524, 0.0], [-9.567, 5.524, 0.0], [0.0, 0.0, 47.895]], "sites_fractional": [["Ga", 0.9963, 0.498, 0.5877], ["Ga", 0.1647, 0.8345, 0.5861], ["Ga", 0.0028, 0.0044, 0.5869], ["Ga", 0.166, 0.3319, 0.5791], ["Ga", 0.3362, 0.6737, 0.5875], ["Ga", 0.3331, 0.1702, 0.5863], ["Ga", 0.5018, 0.5002, 0.5858], ["Ga", 0.6698, 0.8347, 0.584], ["Ga", 0.4995, 0.003, 0.585], ["Ga", 0.6671, 0.3337, 0.5862], ["Ga", 0.8343, 0.6661, 0.5855], ["Ga", 0.8297, 0.1651, 0.5867], ["N", 0.165, 0.6648, 0.5738], ["N", 0.3305, 0.0021, 0.5726], ["N", 0.1671, 0.1672, 0.5706], ["N", 0.3337, 0.5035, 0.5737], ["N", 0.5025, 0.8348, 0.5723], ["N", 0.501, 0.3342, 0.5727], ["N", 0.6672, 0.6676, 0.5713], ["N", 0.8357, 0.003, 0.5729], ["N", 0.6656, 0.1666, 0.5717], ["N", 0.8351, 0.5008, 0.5722], ["N", 0.9986, 0.8361, 0.5728], ["N", 0.9989, 0.333, 0.5725], ["Ga", 0.1659, 0.666, 0.5326], ["Ga", 0.3327, 0.0003, 0.532], ["Ga", 0.1667, 0.165, 0.5306], ["Ga", 0.3353, 0.5025, 0.5316], ["Ga", 0.5005, 0.8338, 0.5317], ["Ga", 0.5005, 0.3331, 0.532], ["Ga", 0.6674, 0.6669, 0.5313], ["Ga", 0.8342, 0.001, 0.532], ["Ga", 0.6663, 0.1667, 0.5317], ["Ga", 0.8335, 0.5002, 0.5319], ["Ga", 0.9995, 0.8337, 0.5321], ["Ga", 0.9979, 0.3334, 0.5314], ["N", 0.0, 0.5, 0.5182], ["N", 0.1667, 0.8333, 0.5182], ["N", 0.0, 0.0, 0.5182], ["N", 0.1667, 0.3333, 0.5182], ["N", 0.3333, 0.6667, 0.5182], ["N", 0.3333, 0.1667, 0.5182], ["N", 0.5, 0.5, 0.5182], ["N", 0.6667, 0.8333, 0.5182], ["N", 0.5, 0.0, 0.5182], ["N", 0.6667, 0.3333, 0.5182], ["N", 0.8333, 0.6667, 0.5182], ["N", 0.8333, 0.1667, 0.5182], ["Ga", 0.0, 0.5, 0.4774], ["Ga", 0.1667, 0.8333, 0.4774], ["Ga", 0.0, 0.0, 0.4774], ["Ga", 0.1667, 0.3333, 0.4774], ["Ga", 0.3333, 0.6667, 0.4774], ["Ga", 0.3333, 0.1667, 0.4774], ["Ga", 0.5, 0.5, 0.4774], ["Ga", 0.6667, 0.8333, 0.4774], ["Ga", 0.5, 0.0, 0.4774], ["Ga", 0.6667, 0.3333, 0.4774], ["Ga", 0.8333, 0.6667, 0.4774], ["Ga", 0.8333, 0.1667, 0.4774], ["N", 0.1667, 0.6667, 0.464], ["N", 0.3333, 1.0, 0.464], ["N", 0.1667, 0.1667, 0.464], ["N", 0.3333, 0.5, 0.464], ["N", 0.5, 0.8333, 0.464], ["N", 0.5, 0.3333, 0.464], ["N", 0.6667, 0.6667, 0.464], ["N", 0.8333, 1.0, 0.464], ["N", 0.6667, 0.1667, 0.464], ["N", 0.8333, 0.5, 0.464], ["N", 0.0, 0.8333, 0.464], ["N", 1.0, 0.3333, 0.464], ["Ga", 0.1667, 0.6667, 0.4231], ["Ga", 0.3333, 1.0, 0.4231], ["Ga", 0.1667, 0.1667, 0.4231], ["Ga", 0.3333, 0.5, 0.4231], ["Ga", 0.5, 0.8333, 0.4231], ["Ga", 0.5, 0.3333, 0.4231], ["Ga", 0.6667, 0.6667, 0.4231], ["Ga", 0.8333, 1.0, 0.4231], ["Ga", 0.6667, 0.1667, 0.4231], ["Ga", 0.8333, 0.5, 0.4231], ["Ga", 0.0, 0.8333, 0.4231], ["Ga", 1.0, 0.3333, 0.4231], ["N", 0.0, 0.5, 0.4098], ["N", 0.1667, 0.8333, 0.4098], ["N", 0.0, 0.0, 0.4098], ["N", 0.1667, 0.3333, 0.4098], ["N", 0.3333, 0.6667, 0.4098], ["N", 0.3333, 0.1667, 0.4098], ["N", 0.5, 0.5, 0.4098], ["N", 0.6667, 0.8333, 0.4098], ["N", 0.5, 0.0, 0.4098], ["N", 0.6667, 0.3333, 0.4098], ["N", 0.8333, 0.6667, 0.4098], ["N", 0.8333, 0.1667, 0.4098], ["Ga", 0.0, 0.5, 0.3689], ["Ga", 0.1667, 0.8333, 0.3689], ["Ga", 0.0, 0.0, 0.3689], ["Ga", 0.1667, 0.3333, 0.3689], ["Ga", 0.3333, 0.6667, 0.3689], ["Ga", 0.3333, 0.1667, 0.3689], ["Ga", 0.5, 0.5, 0.3689], ["Ga", 0.6667, 0.8333, 0.3689], ["Ga", 0.5, 0.0, 0.3689], ["Ga", 0.6667, 0.3333, 0.3689], ["Ga", 0.8333, 0.6667, 0.3689], ["Ga", 0.8333, 0.1667, 0.3689], ["N", 0.1667, 0.6667, 0.3555], ["N", 0.3333, 1.0, 0.3555], ["N", 0.1667, 0.1667, 0.3555], ["N", 0.3333, 0.5, 0.3555], ["N", 0.5, 0.8333, 0.3555], ["N", 0.5, 0.3333, 0.3555], ["N", 0.6667, 0.6667, 0.3555], ["N", 0.8333, 1.0, 0.3555], ["N", 0.6667, 0.1667, 0.3555], ["N", 0.8333, 0.5, 0.3555], ["N", 0.0, 0.8333, 0.3555], ["N", 1.0, 0.3333, 0.3555], ["H", 0.3333, 1.0, 0.3342], ["H", 0.1667, 0.1667, 0.3342], ["H", 0.3333, 0.5, 0.3342], ["H", 0.5, 0.8333, 0.3342], ["H", 0.6667, 0.6667, 0.3342], ["H", 0.6667, 0.1667, 0.3342], ["H", 0.8333, 0.5, 0.3342], ["H", 0.0, 0.8333, 0.3342], ["H", 1.0, 0.3333, 0.3342], ["Ga", 0.0106, 0.5006, 0.0023], ["Ga", 0.1671, 0.8341, 0.0013], ["Ga", 0.0046, 0.9947, 0.9972], ["Ga", 0.1664, 0.3306, 0.0003], ["Ga", 0.3352, 0.6666, 0.0016], ["Ga", 0.3343, 0.167, 0.9988], ["Ga", 0.4997, 0.5024, 0.9992], ["Ga", 0.6677, 0.8318, 0.9983], ["Ga", 0.4983, 0.9965, 0.9995], ["Ga", 0.669, 0.3353, 0.0056], ["Ga", 0.8267, 0.661, 0.9997], ["Ga", 0.8358, 0.1677, 0.9988], ["N", 0.1692, 0.671, 0.0148], ["N", 0.3341, 0.0015, 0.0132], ["N", 0.1659, 0.1602, 0.0134], ["N", 0.3314, 0.4995, 0.0141], ["N", 0.5057, 0.8359, 0.0138], ["N", 0.5021, 0.3343, 0.0136], ["N", 0.6647, 0.6662, 0.0136], ["N", 0.8383, 0.0011, 0.0107], ["N", 0.6666, 0.1647, 0.0122], ["N", 0.8392, 0.4988, 0.0136], ["N", 0.9966, 0.826, 0.013], ["N", 0.9991, 0.3275, 0.0144], ["Ga", 0.1676, 0.6679, 0.0549], ["Ga", 0.3335, 0.0009, 0.054], ["Ga", 0.166, 0.1651, 0.0536], ["Ga", 0.3328, 0.4998, 0.0542], ["Ga", 0.5014, 0.8336, 0.054], ["Ga", 0.4985, 0.3336, 0.0545], ["Ga", 0.6656, 0.6668, 0.0539], ["Ga", 0.8346, 0.9999, 0.0528], ["Ga", 0.6666, 0.1648, 0.0543], ["Ga", 0.8354, 0.5016, 0.0548], ["Ga", 0.9994, 0.8327, 0.0539], ["Ga", 0.0003, 0.3317, 0.0545], ["N", 0.0, 0.5, 0.0676], ["N", 0.1667, 0.8333, 0.0676], ["N", 0.0, 0.0, 0.0676], ["N", 0.1667, 0.3333, 0.0676], ["N", 0.3333, 0.6667, 0.0676], ["N", 0.3333, 0.1667, 0.0676], ["N", 0.5, 0.5, 0.0676], ["N", 0.6667, 0.8333, 0.0676], ["N", 0.5, 0.0, 0.0676], ["N", 0.6667, 0.3333, 0.0676], ["N", 0.8333, 0.6667, 0.0676], ["N", 0.8333, 0.1667, 0.0676], ["Ga", 0.0, 0.5, 0.1085], ["Ga", 0.1667, 0.8333, 0.1085], ["Ga", 0.0, 0.0, 0.1085], ["Ga", 0.1667, 0.3333, 0.1085], ["Ga", 0.3333, 0.6667, 0.1085], ["Ga", 0.3333, 0.1667, 0.1085], ["Ga", 0.5, 0.5, 0.1085], ["Ga", 0.6667, 0.8333, 0.1085], ["Ga", 0.5, 0.0, 0.1085], ["Ga", 0.6667, 0.3333, 0.1085], ["Ga", 0.8333, 0.6667, 0.1085], ["Ga", 0.8333, 0.1667, 0.1085], ["N", 0.1667, 0.6667, 0.1218], ["N", 0.3333, 1.0, 0.1218], ["N", 0.1667, 0.1667, 0.1218], ["N", 0.3333, 0.5, 0.1218], ["N", 0.5, 0.8333, 0.1218], ["N", 0.5, 0.3333, 0.1218], ["N", 0.6667, 0.6667, 0.1218], ["N", 0.8333, 1.0, 0.1218], ["N", 0.6667, 0.1667, 0.1218], ["N", 0.8333, 0.5, 0.1218], ["N", 0.0, 0.8333, 0.1218], ["N", 1.0, 0.3333, 0.1218], ["Ga", 0.1667, 0.6667, 0.1627], ["Ga", 0.3333, 1.0, 0.1627], ["Ga", 0.1667, 0.1667, 0.1627], ["Ga", 0.3333, 0.5, 0.1627], ["Ga", 0.5, 0.8333, 0.1627], ["Ga", 0.5, 0.3333, 0.1627], ["Ga", 0.6667, 0.6667, 0.1627], ["Ga", 0.8333, 1.0, 0.1627], ["Ga", 0.6667, 0.1667, 0.1627], ["Ga", 0.8333, 0.5, 0.1627], ["Ga", 0.0, 0.8333, 0.1627], ["Ga", 1.0, 0.3333, 0.1627], ["N", 0.0, 0.5, 0.176], ["N", 0.1667, 0.8333, 0.176], ["N", 0.0, 0.0, 0.176], ["N", 0.1667, 0.3333, 0.176], ["N", 0.3333, 0.6667, 0.176], ["N", 0.3333, 0.1667, 0.176], ["N", 0.5, 0.5, 0.176], ["N", 0.6667, 0.8333, 0.176], ["N", 0.5, 0.0, 0.176], ["N", 0.6667, 0.3333, 0.176], ["N", 0.8333, 0.6667, 0.176], ["N", 0.8333, 0.1667, 0.176], ["Ga", 0.0, 0.5, 0.2169], ["Ga", 0.1667, 0.8333, 0.2169], ["Ga", 0.0, 0.0, 0.2169], ["Ga", 0.1667, 0.3333, 0.2169], ["Ga", 0.3333, 0.6667, 0.2169], ["Ga", 0.3333, 0.1667, 0.2169], ["Ga", 0.5, 0.5, 0.2169], ["Ga", 0.6667, 0.8333, 0.2169], ["Ga", 0.5, 0.0, 0.2169], ["Ga", 0.6667, 0.3333, 0.2169], ["Ga", 0.8333, 0.6667, 0.2169], ["Ga", 0.8333, 0.1667, 0.2169], ["N", 0.1667, 0.6667, 0.2303], ["N", 0.3333, 1.0, 0.2303], ["N", 0.1667, 0.1667, 0.2303], ["N", 0.3333, 0.5, 0.2303], ["N", 0.5, 0.8333, 0.2303], ["N", 0.5, 0.3333, 0.2303], ["N", 0.6667, 0.6667, 0.2303], ["N", 0.8333, 1.0, 0.2303], ["N", 0.6667, 0.1667, 0.2303], ["N", 0.8333, 0.5, 0.2303], ["N", 0.0, 0.8333, 0.2303], ["N", 1.0, 0.3333, 0.2303], ["H", 0.3333, 1.0, 0.2516], ["H", 0.1667, 0.1667, 0.2516], ["H", 0.3333, 0.5, 0.2516], ["H", 0.5, 0.8333, 0.2516], ["H", 0.6667, 0.6667, 0.2516], ["H", 0.6667, 0.1667, 0.2516], ["H", 0.8333, 0.5, 0.2516], ["H", 0.0, 0.8333, 0.2516], ["H", 1.0, 0.3333, 0.2516], ["Si", 0.8528, 0.6358, 0.7837], ["O", 0.8712, 0.5123, 0.7679], ["O", 0.8672, 0.5887, 0.7149], ["Si", 0.8164, 0.16, 0.9228], ["O", 0.7025, 0.611, 0.7748], ["O", 0.7889, 0.9744, 0.7263], ["O", 0.5494, 0.635, 0.735], ["O", 0.3059, 0.8465, 0.664], ["O", 0.0002, 0.8533, 0.8599], ["Si", 0.6905, 0.8559, 0.6573], ["O", 0.8346, 0.2134, 0.9597], ["O", 0.3301, 0.2695, 0.7073], ["Si", 0.1794, 0.2432, 0.6982], ["Si", 0.5578, 0.9998, 0.7873], ["Si", 0.1486, 0.4597, 0.7376], ["Si", 0.4351, 0.6652, 0.7195], ["O", 0.198, 0.8578, 0.9597], ["O", 0.686, 0.3276, 0.6236], ["O", 0.8787, 0.6478, 0.8172], ["Ba", 0.4571, 0.1294, 0.9098], ["Si", 0.8935, 0.9708, 0.7031], ["O", 0.836, 0.4343, 0.9425], ["Si", 0.1741, 0.1264, 0.6422], ["O", 0.4832, 0.0357, 0.8549], ["O", 0.3261, 0.3367, 0.9179], ["O", 0.5291, 0.5657, 0.8926], ["O", 0.5545, 0.4044, 0.7396], ["O", 0.4389, 0.8328, 0.7858], ["O", 0.1357, 0.8171, 0.6232], ["O", 0.4706, 0.9814, 0.9613], ["O", 0.1166, 0.8066, 0.7259], ["O", 0.0852, 0.3761, 0.7661], ["O", 0.8181, 0.1784, 0.6244], ["Si", 0.6935, 0.632, 0.8919], ["O", 0.1658, 0.7123, 0.7743], ["O", 0.3103, 0.2033, 0.6226], ["O", 0.2338, 0.5695, 0.8052], ["O", 0.5547, 0.8162, 0.9127], ["O", 0.2363, 0.8791, 0.8741], ["Si", 0.1691, 0.86, 0.6552], ["O", 0.9662, 0.3096, 0.9184], ["O", 0.7461, 0.6584, 0.8603], ["O", 0.1842, 0.0103, 0.6621], ["O", 0.3456, 0.1964, 0.9608], ["O", 0.8286, 0.9751, 0.6727], ["O", 0.5597, 0.8776, 0.6604], ["O", 0.3823, 0.6081, 0.6893], ["Si", 0.3726, 0.1069, 0.7676], ["O", 0.8061, 0.6494, 0.6233], ["Si", 0.3645, 0.4602, 0.8951], ["Si", 0.3236, 0.3289, 0.9515], ["O", 0.6731, 0.0488, 0.8106], ["Si", 0.1428, 0.9514, 0.876], ["O", 0.3936, 0.7692, 0.8679], ["O", 0.9784, 0.711, 0.9314], ["O", 0.7354, 0.5302, 0.9086], ["O", 0.3077, 0.3764, 0.8661], ["O", 0.5233, 0.5315, 0.6232], ["Si", 0.9824, 0.7444, 0.7052], ["O", 0.3508, 0.7042, 0.6256], ["O", 0.0625, 0.4866, 0.9666], ["O", 0.7637, 0.7717, 0.9115], ["Si", 0.3646, 0.2687, 0.8573], ["Si", 0.8149, 0.3154, 0.6359], ["O", 0.6716, 0.7032, 0.6661], ["O", 0.484, 0.0982, 0.788], ["Si", 0.1213, 0.8154, 0.7597], ["O", 0.3003, 0.5938, 0.7412], ["O", 0.5714, 0.2782, 0.6933], ["Si", 0.7025, 0.251, 0.697], ["Si", 0.8878, 0.4831, 0.7352], ["Ba", 0.7089, 0.2465, 0.8449], ["Si", 0.8267, 0.574, 0.9369], ["O", 0.4392, 0.4803, 0.7813], ["O", 0.3305, 0.7028, 0.9652], ["O", 0.192, 0.313, 0.8056], ["O", 0.6744, 0.8272, 0.9609], ["O", 0.5072, 0.8347, 0.721], ["O", 0.0493, 0.0975, 0.7091], ["Si", 0.4705, 0.2741, 0.7185], ["Si", 0.3564, 0.882, 0.8538], ["O", 0.0328, 0.052, 0.6237], ["O", 0.7629, 0.6008, 0.9647], ["O", 0.1701, 0.2413, 0.6641], ["O", 0.4279, 0.1317, 0.7357], ["O", 0.0156, 0.9439, 0.9608], ["O", 0.2294, 0.1104, 0.864], ["Si", 0.6992, 0.8541, 0.9281], ["O", 0.1484, 0.3606, 0.7118], ["O", 0.8094, 0.3138, 0.6703], ["O", 0.2733, 0.8119, 0.8249], ["O", 0.2265, 0.9671, 0.7704], ["Si", 0.8672, 0.764, 0.8385], ["O", 0.3257, 0.8125, 0.918], ["Si", 0.6708, 0.6498, 0.6345], ["O", 0.9662, 0.4522, 0.6256], ["Si", 0.3371, 0.8349, 0.9511], ["O", 0.1757, 0.3045, 0.9633], ["O", 0.9032, 0.8318, 0.7056], ["O", 0.8413, 0.8667, 0.8205], ["Si", 0.3979, 0.7362, 0.9003], ["O", 0.503, 0.2983, 0.8728], ["O", 0.8193, 0.0178, 0.9234], ["Si", 0.2814, 0.7301, 0.7977], ["Si", 0.425, 0.8546, 0.6424], ["O", 0.4559, 0.472, 0.9628], ["O", 0.6542, 0.0892, 0.7022], ["O", 0.0422, 0.5102, 0.7261], ["Si", 0.0741, 0.874, 0.9395], ["O", 0.6976, 0.1618, 0.9056], ["O", 0.9676, 0.782, 0.7695], ["O", 0.9691, 0.3315, 0.816], ["O", 0.7802, 0.3258, 0.726], ["Ba", 0.1571, 0.5405, 0.668], ["Si", 0.342, 0.3334, 0.7971], ["Si", 0.945, 0.3793, 0.9465], ["O", 0.6426, 0.0365, 0.7574], ["Ba", 0.8955, 0.0684, 0.7922], ["O", 0.0442, 0.7404, 0.6746], ["Si", 0.5594, 0.5326, 0.7573], ["Si", 0.1139, 0.4059, 0.8006], ["O", 0.6972, 0.8174, 0.6231], ["Si", 0.6433, 0.982, 0.7265], ["O", 0.3273, 0.221, 0.7741], ["O", 0.1316, 0.9623, 0.9108], ["O", 0.3099, 0.567, 0.9043], ["O", 0.4752, 0.9863, 0.6222], ["O", 0.4037, 0.2977, 0.8242]]}, "definitions": "The barrier for holes is the channel's valence edge less the insulator's, and that for electrons is the insulator's conduction edge less the channel's. By our own rule, the glass's valence edge passes over one filled level for every 20 anions, which in oxides usually puts it 0.2 to 0.7 eV under the highest, and with nitrogen can put it further. Its conduction edge passes over up to as many empty levels that are spread over fewer than ten atoms.", "run_times": ["r²SCAN and HSE06 on the channel's crystal (4 atoms): 11 s on 16 vCPUs (Intel Xeon).", "melt, quench and vibrations of the glass with PET-MAD, 6 runs (113 atoms): 2,093 to 2,197 s each on 4 vCPUs (AMD EPYC).", "r²SCAN relaxation of the glass in the DFT code, 6 runs (113 atoms): 228 to 357 s each on 16 vCPUs (AMD EPYC, Intel Xeon).", "levels of the glass in the DFT code, once with HSE06 and twice with dielectric-dependent PBE0, 6 runs (113 atoms): 229 to 503 s each on 16 vCPUs (AMD EPYC, Intel Xeon).", "melt and quench of the insulator on the channel with PET-MAD, 10 runs (296 atoms): 803 to 2,143 s each on 16 vCPUs (AMD EPYC, Intel Xeon).", "r²SCAN relaxation of the stack in the DFT code, 10 runs (386 atoms): 440 to 1,525 s each on 16 vCPUs (AMD EPYC, Intel Xeon)."]}